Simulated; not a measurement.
{"formula": "Sr2MgPd3Sn4", "space_group": "P-4m2", "property": "electric field gradients and quadrupole couplings", "method": {"name": "r²SCAN", "program": "our DFT code", "known_error": "In our tests on 74 crystals, 83 quadrupole couplings of various elements lay typically 10% from the measured ones, and within 25% four times in five, though small ones can be far off."}, "notes": ["The gradients are for atoms at rest. Vzz is the tensor's principal value of largest size. A coupling is the size of eQVzz/h, for the isotope's tabulated quadrupole moment Q (Stone, IAEA, INDC(NDS)-0833, 2021). A site's number counts its element's sites in the structure's order.", "Spin–orbit coupling is left out, which can move the gradients at and beside Sn. In our tests it moved some heavy elements' by next to nothing, and Bi's in Bi₂Se₃ by over half."], "caution": "Some of these results are doubtful; see the notes after them.", "values": {"sites": {"Sr": {"Vzz_1e21_V_per_m2": 2.83, "asymmetry": 0.14, "isotope": "87Sr", "quadrupole_coupling_size_MHz": 20.9, "highest_NQR_line_MHz": 3.47}, "Mg": {"Vzz_1e21_V_per_m2": -0.3, "asymmetry": 0.0, "Vzz_axis": "along c", "isotope": "25Mg", "quadrupole_coupling_size_MHz": 1.45, "highest_NQR_line_MHz": 0.435}, "Pd1": {"Vzz_1e21_V_per_m2": 0.58, "asymmetry": 0.0, "isotope": "105Pd", "quadrupole_coupling_size_MHz": 9.28, "highest_NQR_line_MHz": 2.78}, "Pd2": {"Vzz_1e21_V_per_m2": -2.13, "asymmetry": 0.33, "isotope": "105Pd", "quadrupole_coupling_size_MHz": 34.0, "highest_NQR_line_MHz": 9.98}, "Sn1": {"Vzz_1e21_V_per_m2": -10.7, "asymmetry": 0.0}, "Sn2": {"Vzz_1e21_V_per_m2": -10.9, "asymmetry": 0.0}, "Sn3": {"Vzz_1e21_V_per_m2": -7.5, "asymmetry": 0.34}}}, "structure": {"cell": {"a": 4.588, "c": 11.416}, "sites": [["Sr", "2g", 0, 0.5, 0.2527], ["Mg", "1a", 0, 0, 0], ["Pd", "1b", 0.5, 0.5, 0], ["Pd", "2g", 0, 0.5, 0.6254], ["Sn", "1c", 0.5, 0.5, 0.5], ["Sn", "1d", 0, 0, 0.5], ["Sn", "2g", 0, 0.5, 0.8595]], "relaxed_in": "r²SCAN", "starting_structure": "a calculated one from the Alexandria database"}, "ground_state": {"method": "r²SCAN", "program": "our DFT code", "energy_above_hull_meV_per_atom": 47, "magnetic_order": "none"}, "notes_on_the_results": {"notes": ["The gradient at Pd1 and Pd2 is what is left of large parts that cancel. In our repeats of gradients over 0.3 × 10²¹ V/m² that passed our other checks, our DFT code's and VASP's sizes differed by over a quarter at 3 of 36 sites of Pd and 12 of 55 of Pt.", "At Sr, Pd1, Pd2, Sn1, Sn2 and Sn3, a coarser mesh of k-points may change the gradient by up to a quarter, or by 0.04 × 10²¹ V/m² where it is small."]}, "run_times": {"this_property": ["Our DFT code, r²SCAN single point with electric field gradients (10 atoms, 1,620 k-points): 31 s on 16 vCPUs (AMD EPYC).", "Our DFT code, r²SCAN single point with electric field gradients (10 atoms, 768 k-points): 45 s on 4 vCPUs (AMD EPYC).", "Together these used 11 vCPU-minutes."]}}